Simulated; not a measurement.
{"material": "amorphous SiO₂/largely crystalline HfO₂ with an oxide layer of 75% Ac and 25% Pb", "family": "dipole layers between amorphous silica and largely crystalline hafnia", "design": {"dopant": "Pb", "codopant": "Ac", "share": 75}, "added_cations_1e14_per_cm2": {"Ac": 5.44, "Pb": 1.81}, "method": "Learned potentials made this structure. NEP89 quenched the two films, and PET-MAD relaxed them, and then, with every mass set to 25 u, melted the middle of the stack at 5000 K, held it at 3200 K for 4.5 ps, cooled it to 1400 K in 9 ps and then to 100 K, and relaxed it. r²SCAN at 500 eV (PAW, Γ point, dipole correction) then relaxed it for up to 12 steps, towards 0.12 eV/Å. Atoms tagged 0 stayed where the potentials put them, and those tagged 2 moved as one body. The undoped stacks' and crystalline oxides' values were calculated beforehand in the DFT code, with the same PAW files. A threshold shift is the vacuum step of a blank, which is the same stack with a layer of HfO₂, less this stack's.", "check_against_measurements": "This method missed its check: for six elements, differences between mean shifts were 0.32 V off, where 0.25 was allowed and predicting no change gives 0.44. That supports a large change's direction, and not its size. The other quantities are unchecked. No measured shift was compared for Ac. No measured shift was compared for Pb.", "limits": "There is no silicon channel, gate metal or fixed charge, and the layer was put at the interface by hand. The potentials have no explicit long-range electrostatics. PET-MAD's energies favour large dipoles more than r²SCAN's do, so it probably exaggerates differences between layers. The slab's free faces can set its gap. The melt's height is fixed by an assumed volume for each oxide, which the added thickness mostly repeats.", "note": "This is one small glass. Its step scatters from glass to glass by 0.6 to 1.2 V, depending on the layer, so only the mean of many is a prediction. A state's shares are as the DFT code divides it among the atoms, and another division would give other shares.", "zero_of_the_shifts": "The blank only adds HfO₂ to HfO₂, which should shift nothing, yet its vacuum step lies 0.26 ± 0.05 V from that of the stack with no layer, for an unknown cause. So the zero of these shifts is unsure by about that much, and those from the blank were mostly more negative than the measured ones.", "threshold_shift_of_all_cells_V": {"mean": -0.815, "standard_error": 0.072, "cells": 127, "mean_from_the_stack_with_no_layer": -0.549}, "r2SCAN": {"vacuum_step_hafnia_less_silica_eV": -1.125, "slab_gap_eV": 3.795, "highest_filled_state_shares": {"O": 0.79, "Si": 0.01, "Hf": 0.03, "Ac": 0.01, "Pb": 0.17}, "lowest_empty_state_shares": {"O": 0.42, "Si": 0.0, "Hf": 0.58, "Ac": 0.0, "Pb": 0.0}, "threshold_shift_V": -0.716, "largest_force_left_eV_per_angstrom": 0.515, "dopants": {"Ac": {"effective_coordination_number": 5.5, "oxygen_bond_angstrom": 2.514, "share_of_its_oxygens_on_Si": 0.26, "share_of_its_oxygens_on_Hf": 0.74}, "Pb": {"effective_coordination_number": 3.29, "oxygen_bond_angstrom": 2.332, "share_of_its_oxygens_on_Si": 0.14, "share_of_its_oxygens_on_Hf": 0.86}}, "Si_O_Si_bridges": 44, "oxygens_on_one_Si": 8, "O_O_bonds": 0}, "structure_from_the_learned_potentials": {"cell_angstrom": [10.5, 10.5, 30.0], "elements": "O Si O Si O O Si Si O Si O Si O O O O Si O O O O Si Si O O O Si O O O O O Si O O O O Si O O O O Si O O Si Si Si O O O Si O O Si O O O O O O Si Si O O O O O Si Si Si Si O Hf O O Hf O O O Hf Hf O O O Hf O Hf O Hf O O Hf O O O O Hf O O O O O Hf Hf O O Hf Hf O O Hf Hf O Hf O O Hf O O O O O O O O Hf O Hf O Hf O O O O O O Hf O O O Hf Hf Hf O Ac Pb Ac O O O O Ac O Ac O O Pb O O Ac O Ac", "tags": "0011100001111100010101111001100101010111011010111111001101100000000000111122222221121211112122221211111121212222222221211112222111221212111121111111111111111111111", "positions_angstrom": [[10.264, 2.8, 5.492], [2.263, 7.018, 7.036], [4.571, 5.641, 12.724], [8.806, 0.221, 11.278], [3.984, 8.017, 10.531], [3.798, 2.827, 8.281], [10.419, 5.594, 7.531], [8.931, 3.667, 6.0], [3.517, 6.931, 6.033], [9.473, 9.297, 13.75], [5.803, 2.008, 9.73], [4.347, 2.742, 9.784], [7.219, 6.012, 12.722], [5.37, 10.21, 10.992], [2.628, 7.058, 8.616], [5.298, 7.05, 7.857], [6.586, 6.3, 8.449], [10.422, 0.232, 10.903], [7.691, 7.498, 8.514], [8.848, 6.672, 10.728], [1.378, 5.684, 6.853], [1.078, 1.231, 13.64], [5.134, 8.639, 11.437], [9.446, 2.578, 10.099], [5.071, 2.116, 12.948], [4.754, 1.205, 6.34], [3.985, 2.627, 6.676], [7.729, 0.281, 10.085], [0.839, 3.658, 17.064], [5.816, 10.239, 8.31], [1.142, 0.468, 6.122], [6.574, 7.993, 11.125], [9.658, 3.0, 8.562], [4.838, 8.609, 13.014], [2.437, 2.69, 6.128], [2.88, 3.681, 12.527], [10.167, 6.987, 8.308], [7.283, 6.535, 11.229], [4.359, 4.228, 10.438], [8.522, 9.568, 12.382], [7.506, 3.908, 5.214], [1.38, 8.377, 10.61], [6.162, 0.423, 9.742], [3.308, 9.922, 7.432], [0.447, 2.319, 12.578], [5.055, 7.336, 6.27], [0.441, 9.525, 9.937], [9.048, 7.472, 9.339], [6.562, 5.717, 9.981], [8.506, 1.606, 12.186], [9.457, 8.958, 9.688], [3.587, 4.922, 11.709], [1.452, 8.335, 6.528], [1.031, 9.946, 8.528], [2.578, 7.338, 10.2], [2.629, 1.055, 13.152], [5.306, 8.948, 6.046], [2.437, 5.982, 11.128], [3.217, 0.203, 16.925], [5.923, 6.235, 5.404], [10.247, 4.506, 8.714], [1.723, 9.815, 7.107], [6.281, 4.722, 5.975], [6.855, 5.044, 7.465], [4.933, 3.802, 6.047], [8.547, 2.899, 7.383], [9.44, 5.187, 6.31], [0.447, 2.175, 7.977], [0.943, 2.064, 6.407], [4.836, 10.209, 7.004], [3.556, 2.159, 12.398], [9.628, 2.765, 11.725], [5.516, 9.235, 18.772], [1.762, 5.94, 17.092], [0.472, 6.541, 24.723], [0.467, 8.983, 24.784], [9.222, 2.595, 24.361], [2.218, 6.59, 22.764], [3.967, 6.54, 24.721], [2.219, 1.343, 22.78], [2.218, 7.836, 24.353], [9.174, 4.112, 20.482], [10.395, 2.513, 20.449], [9.218, 9.315, 22.971], [9.042, 4.408, 14.906], [5.721, 2.595, 24.362], [4.401, 10.474, 21.022], [9.607, 8.115, 21.14], [0.623, 7.606, 20.049], [2.198, 6.397, 20.522], [5.715, 6.594, 22.763], [3.801, 5.228, 21.174], [0.471, 5.177, 23.246], [2.219, 4.061, 22.964], [7.47, 8.983, 24.786], [0.469, 3.739, 24.78], [7.417, 10.455, 21.122], [9.219, 7.839, 24.354], [6.008, 1.273, 15.855], [2.261, 5.171, 18.973], [5.478, 8.989, 15.73], [7.518, 5.075, 21.183], [4.77, 2.924, 20.581], [9.172, 0.92, 20.386], [3.969, 10.429, 23.262], [1.889, 1.52, 18.696], [9.222, 6.591, 22.767], [9.496, 4.323, 16.852], [7.47, 10.431, 23.264], [5.72, 4.065, 22.967], [7.47, 1.297, 24.739], [2.22, 2.592, 24.362], [0.469, 10.429, 23.263], [9.223, 4.061, 22.962], [7.472, 5.177, 23.243], [0.472, 1.296, 24.739], [3.967, 8.981, 24.782], [5.132, 10.383, 17.129], [3.97, 1.295, 24.737], [2.279, 7.721, 17.623], [3.874, 3.153, 16.904], [7.769, 2.487, 20.355], [0.078, 10.022, 21.11], [5.72, 9.319, 22.974], [7.473, 3.74, 24.777], [5.72, 1.347, 22.78], [5.718, 7.837, 24.353], [3.372, 8.043, 20.438], [5.933, 3.14, 17.003], [9.525, 0.16, 18.63], [3.969, 5.177, 23.245], [2.218, 9.316, 22.971], [6.079, 4.458, 18.511], [9.22, 1.342, 22.781], [5.758, 1.424, 18.453], [7.467, 6.542, 24.717], [8.035, 2.888, 17.023], [5.9, 1.326, 20.445], [0.48, 5.109, 21.156], [5.979, 4.59, 15.527], [3.968, 3.738, 24.778], [2.274, 2.105, 16.844], [5.282, 8.54, 20.558], [5.675, 4.769, 20.387], [2.508, 5.892, 15.251], [6.213, 10.415, 13.884], [9.198, 0.91, 16.541], [4.682, 6.729, 14.808], [9.035, 5.013, 18.753], [10.006, 7.807, 13.751], [9.235, 4.212, 12.2], [8.416, 9.746, 14.894], [0.183, 5.643, 13.778], [1.14, 1.766, 15.157], [2.308, 2.984, 20.461], [8.09, 7.968, 20.073], [0.227, 10.356, 13.668], [7.334, 6.857, 18.289], [5.708, 6.721, 19.833], [10.41, 6.132, 16.472], [1.873, 9.571, 18.974], [3.433, 1.848, 10.783], [7.008, 3.872, 13.519]]}, "structure_after_r2SCAN": {"cell_angstrom": [10.5, 10.5, 30.0], "elements": "O Si O Si O O Si Si O Si O Si O O O O Si O O O O Si Si O O O Si O O O O O Si O O O O Si O O O O Si O O Si Si Si O O O Si O O Si O O O O O O Si Si O O O O O Si Si Si Si O Hf O O Hf O O O Hf Hf O O O Hf O Hf O Hf O O Hf O O O O Hf O O O O O Hf Hf O O Hf Hf O O Hf Hf O Hf O O Hf O O O O O O O O Hf O Hf O Hf O O O O O O Hf O O O Hf Hf Hf O Ac Pb Ac O O O O Ac O Ac O O Pb O O Ac O Ac", "tags": "0011100001111100010101111001100101010111011010111111001101100000000000111122222221121211112122221211111121212222222221211112222111221212111121111111111111111111111", "positions_angstrom": [[10.264, 2.8, 5.492], [2.263, 7.018, 7.036], [4.485, 5.633, 12.708], [8.682, 0.282, 11.288], [3.932, 8.154, 10.469], [3.798, 2.827, 8.281], [10.419, 5.594, 7.531], [8.931, 3.667, 6.0], [3.517, 6.931, 6.033], [9.164, 9.645, 13.871], [5.754, 2.045, 9.758], [4.292, 2.764, 9.796], [7.26, 6.26, 12.758], [5.332, 10.296, 10.994], [2.628, 7.058, 8.616], [5.298, 7.05, 7.857], [6.586, 6.3, 8.449], [10.314, 0.254, 10.938], [7.691, 7.498, 8.514], [8.859, 6.801, 10.755], [1.378, 5.684, 6.853], [0.741, 1.578, 13.57], [5.099, 8.719, 11.396], [9.292, 2.593, 10.047], [4.752, 2.178, 12.908], [4.754, 1.205, 6.34], [3.985, 2.627, 6.676], [7.703, 0.296, 10.006], [0.151, 4.175, 16.914], [5.816, 10.239, 8.31], [1.142, 0.468, 6.122], [6.504, 8.057, 11.01], [9.658, 3.0, 8.562], [4.75, 8.661, 12.956], [2.437, 2.69, 6.128], [2.662, 3.776, 12.4], [10.167, 6.987, 8.308], [7.272, 6.648, 11.227], [4.308, 4.26, 10.431], [8.303, 9.691, 12.422], [7.506, 3.908, 5.214], [1.315, 8.433, 10.602], [6.134, 0.464, 9.733], [3.308, 9.922, 7.432], [0.152, 2.626, 12.457], [5.055, 7.336, 6.27], [0.381, 9.596, 9.938], [9.054, 7.523, 9.316], [6.592, 5.743, 9.997], [8.284, 1.67, 12.124], [9.426, 9.025, 9.582], [3.475, 4.977, 11.659], [1.452, 8.335, 6.528], [1.031, 9.946, 8.528], [2.541, 7.435, 10.179], [2.248, 1.214, 13.055], [5.306, 8.948, 6.046], [2.4, 6.082, 11.082], [2.473, 0.682, 16.927], [5.923, 6.235, 5.404], [10.247, 4.506, 8.714], [1.723, 9.815, 7.107], [6.281, 4.722, 5.975], [6.855, 5.044, 7.465], [4.933, 3.802, 6.047], [8.547, 2.899, 7.383], [9.44, 5.187, 6.31], [0.447, 2.175, 7.977], [0.943, 2.064, 6.407], [4.836, 10.209, 7.004], [3.26, 2.238, 12.314], [9.278, 2.902, 11.656], [4.367, 9.818, 18.79], [0.927, 6.35, 17.055], [-0.638, 7.233, 24.584], [-0.643, 9.675, 24.645], [8.112, 3.287, 24.222], [1.108, 7.282, 22.625], [2.858, 7.232, 24.582], [1.109, 2.035, 22.641], [1.108, 8.528, 24.214], [8.096, 4.799, 20.362], [9.205, 3.197, 20.019], [8.108, 10.007, 22.832], [8.434, 4.538, 14.859], [4.611, 3.287, 24.223], [3.249, 11.111, 20.914], [8.407, 8.927, 20.967], [-0.464, 8.292, 20.235], [1.196, 7.064, 20.235], [4.606, 7.286, 22.624], [2.718, 5.829, 21.058], [-0.639, 5.87, 23.107], [1.109, 4.753, 22.826], [6.36, 9.675, 24.647], [-0.64, 4.432, 24.641], [6.312, 11.024, 21.034], [8.109, 8.531, 24.215], [5.44, 1.644, 15.839], [1.284, 5.533, 18.917], [4.81, 9.359, 15.792], [6.403, 5.757, 21.046], [3.638, 3.504, 20.33], [8.0, 1.627, 20.253], [2.859, 11.122, 23.123], [0.923, 2.057, 18.597], [8.112, 7.283, 22.628], [8.761, 4.728, 16.791], [6.36, 11.123, 23.125], [4.611, 4.758, 22.828], [6.36, 1.99, 24.6], [1.11, 3.285, 24.223], [-0.641, 11.122, 23.124], [8.113, 4.753, 22.824], [6.363, 5.869, 23.104], [-0.637, 1.988, 24.6], [2.857, 9.673, 24.643], [4.386, 10.842, 17.079], [2.86, 1.987, 24.598], [1.208, 7.984, 18.186], [3.251, 3.545, 16.794], [6.58, 3.139, 20.42], [-1.055, 10.819, 20.998], [4.61, 10.011, 22.836], [6.363, 4.432, 24.638], [4.61, 2.039, 22.641], [4.608, 8.529, 24.214], [2.526, 8.567, 20.597], [5.278, 3.555, 16.975], [8.003, 0.564, 18.623], [2.859, 5.869, 23.106], [1.108, 10.008, 22.832], [5.251, 4.972, 18.417], [8.11, 2.034, 22.642], [4.935, 1.912, 18.384], [6.358, 7.235, 24.578], [7.366, 3.252, 17.126], [4.776, 1.916, 20.358], [-0.609, 5.673, 21.012], [5.476, 4.952, 15.497], [2.859, 4.43, 24.639], [1.598, 2.602, 16.783], [4.457, 8.976, 20.528], [4.583, 5.318, 20.247], [1.967, 6.407, 15.394], [5.867, 10.628, 13.945], [8.586, 1.337, 16.66], [4.183, 6.996, 14.797], [8.077, 5.623, 18.595], [9.77, 8.202, 13.977], [8.676, 4.296, 12.054], [8.064, 10.139, 14.961], [-0.599, 5.956, 13.642], [0.82, 2.3, 14.98], [1.157, 3.61, 20.395], [6.772, 8.548, 20.065], [-0.147, 10.753, 13.733], [6.343, 7.258, 18.169], [4.542, 7.216, 19.582], [9.611, 6.525, 16.344], [1.361, 10.243, 19.146], [3.279, 1.883, 10.705], [6.469, 4.084, 13.45]]}, "run_times": ["melt and quench of 2 cells with the learned potential PET-MAD, 64 runs (163 atoms): 2,033 to 6,212 s each on 4 vCPUs (AMD EPYC, Intel Xeon).", "r²SCAN relaxation, 128 runs (163 atoms): 341 to 1,994 s each on 16 vCPUs (AMD EPYC, Intel Xeon).", "HSE06 single point, 4 runs (163 atoms): 802 to 1,280 s each on 16 vCPUs (AMD EPYC, Intel Xeon)."]}